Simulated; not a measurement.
{"formula": "NiB4O7", "space_group": "Cmcm", "property": "surface energy and band edges", "of": {"face": "(1 0 0)", "termination": "O, with B at 0.83 Å beneath it as cut"}, "method": {"name": "r²SCAN+U (U = 2.4 eV on Ni) on a slab, with HSE06 for the band edges that are marked so", "program": "dft", "known_error": "Magnets with a gap are untested, and on ten faces of other crystals ionisation energies were on average 0.8 eV too low in r²SCAN and 0.4 eV off in HSE06, and up to 1.7 and 1.1 too low. No slab in those tests had a U."}, "notes": ["The slab was started in the crystal's magnetic order, and no other was tried at the face.", "The band edges are the crystal's own, and leave out the face's states in the gap.", "The moments are sizes, for each element's outermost atoms, however deep those lie. Each is within a sphere whose radius is about 0.4 of its atom's shortest bond, so a change in that bond at the face changes the value by that alone.", "The cut isn't flat, but goes round some atoms.", "The cut breaks 12.1 B–O (1.55 Å) bonds per nm², for the two new faces together.", "With a U, the d or f electrons at a face may have several states, and no other was sought.", "The slab is bare and stoichiometric. A learned potential (PET-OMat) chose its cut and starting positions, from which r²SCAN+U relaxed it, with its middle held. A reconstruction may have been missed.", "The remaining notes are on the crystal's structure and ground state.", "In our tests on oxides of divalent Mn or Ni, the gap in r²SCAN with a U was mostly too narrow, by up to 1.8 eV.", "r²SCAN+U can choose the wrong magnetic order, or give one to a crystal that really has none."], "caution": "The crystal's structure or ground state is in some doubt; see the notes after the results.", "values": {"surface_energy_J_per_m2": 0.92, "ionisation_energy_eV": 9.81, "electron_affinity_eV": 6.19, "ionisation_energy_hse06_eV": 10.72, "electron_affinity_hse06_eV": 5.77, "gap_at_face_eV": 2.72, "filled_surface_states_above_valence_top_eV": 0.89, "tensile_surface_stress_averaged_over_directions_N_per_m": 3.1, "outer_atoms_move_out_from_slab_middle_A": {"O": 0.06}, "moment_within_spheres_of_topmost_atoms_μB": {"Ni": 1.7}, "their_moment_within_spheres_in_the_crystal_μB": {"Ni": 1.71}}, "structure": {"cell": {"a": 10.855, "b": 6.361, "c": 5.181}, "sites": [["Ni", "4c", 0, 0.2431, 0.25], ["B", "8e", 0.2017, 0, 0], ["B", "8g", 0.1159, 0.6847, 0.25], ["O", "4c", 0, 0.5675, 0.25], ["O", "8g", 0.2221, 0.5227, 0.25], ["O", "16h", 0.1266, 0.1859, 0.5229]], "relaxed_in": "r²SCAN+U (U = 2.4 eV on Ni)", "starting_structure": "a calculated one from the Materials Project", "slab": {"atoms": 144, "thickness_A": 16.3, "surface_cell": {"a": 8.2, "b": 8.2, "gamma": 78.3}}}, "ground_state": {"method": "r²SCAN+U", "program": "dft", "energy_above_hull_meV_per_atom": 5, "magnetic_order": "antiferromagnetic"}, "notes_on_the_results": {"notes": ["The remaining notes are on the crystal's structure and ground state.", "The crystal lies 5 meV per atom above another structure of this formula, one from OQMD in space group P6_522."]}, "run_times": {"this_property": ["The learned potential PET-OMat, first guess at the structure, which DFT may not use (48 atoms): 16 s on 4 vCPUs (AMD EPYC).", "The learned potential PET-OMat, screening and relaxations of candidate slabs, 5 runs: from 10 s (at most 96 atoms) to 10 min (at most 200 atoms, 4 faces) on 16 vCPUs, summing to 23 min.", "r²SCAN+U relaxation in a fixed cell, 6 runs (4 k-points, spin-polarised, cell with vacuum): from 54 s (96 atoms, 4 steps) to 5.5 min (288 atoms, 5 steps) on 16 vCPUs (AMD EPYC), summing to 16 min.", "r²SCAN+U single point, 12 runs (spin-polarised): from 17 s (48 atoms, 45 k-points) to 6.8 min (288 atoms, 4 k-points, cell with vacuum) on 16 vCPUs (AMD EPYC), summing to 21 min.", "r²SCAN+U single point with band energies, 5 runs (spin-polarised): from 10 s (48 atoms, 18 k-points, bands at 1 k-point) to 13 min (288 atoms, 4 k-points, bands at 14 k-points, cell with vacuum) on 16 vCPUs (AMD EPYC), summing to 21 min.", "HSE06 single point with band energies (48 atoms, 18 k-points, bands at 2 k-points, spin-polarised): 77 s on 16 vCPUs (AMD EPYC).", "HSE06 single point, with its SCF unconverged, 2 runs (96 atoms, 4 k-points, spin-polarised, cell with vacuum): 18 to 30 min each on 16 vCPUs (AMD EPYC).", "HSE06 single point, with its SCF unconverged, 2 runs (192 atoms, 2 k-points, spin-polarised, cell with vacuum): 65 to 67 min each on 32 vCPUs (Intel Xeon).", "HSE06 single point (96 atoms, 4 k-points, spin-polarised, cell with vacuum): 3.7 min on 16 vCPUs (AMD EPYC).", "Together these used 106 vCPU-hours.", "These runs were for 3 cuts of its faces together."]}}